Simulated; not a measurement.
{"formula": "Rh2Pt3", "space_group": "I4/mmm", "property": "electric field gradients and quadrupole couplings", "method": {"name": "r²SCAN", "program": "dft", "known_error": "These runs use the DFT code's usual PAW data, as the ground state did."}, "notes": ["The gradients are for atoms at rest. Vzz is the tensor's principal value of largest size. A site's number counts its element's sites in the structure's order.", "Spin–orbit coupling is left out, which can move the gradients at and beside Pt. In our tests it moved some heavy elements' by next to nothing, and Bi's in Bi₂Se₃ by over half.", "The gradients are those of the magnetic state, whose order, uneven filling of the orbitals or slight distortion can give a site a gradient or an asymmetry that the structure's symmetry forbids. Where it makes a site's atoms differ, the largest is given.", "The remaining notes are on the crystal's structure and ground state.", "The magnetic orders were compared without spin–orbit coupling, which is strong on Rh, and can change which is lowest.", "r²SCAN can give a metal moments that are too large, or that the real one lacks, and can choose the wrong order."], "caution": "Some of these results are doubtful; see the notes after them.", "structure": {"cell": {"a": 2.744, "c": 19.56}, "sites": [["Rh", "4e", 0, 0, 0.4009], ["Pt", "2a", 0, 0, 0], ["Pt", "4e", 0, 0, 0.1976]], "relaxed_in": "r²SCAN", "starting_structure": "a calculated one from the Alexandria database"}, "values": {"sites": {"Rh": {"Vzz_1e21_V_per_m2": -0.9, "asymmetry": 0.0}, "Pt1": {"Vzz_1e21_V_per_m2": 0.63, "asymmetry": 0.0, "Vzz_axis": "along c"}, "Pt2": {"Vzz_1e21_V_per_m2": 0.47, "asymmetry": 0.0, "Vzz_axis": "along c"}}}, "ground_state": {"method": "r²SCAN", "program": "dft", "energy_above_hull_meV_per_atom": 4, "magnetic_order": "antiferromagnetic"}, "notes_on_the_results": {"notes": ["At Pt1, a coarser mesh of k-points changes the gradient by 10%.", "At Pt2, a coarser mesh of k-points changes the gradient by 19%.", "By Löwdin's projections in the DFT code, Pt1's d orbitals hold 8.87 electrons, and dxy + dx²−y² − (dxz + dyz)/2 − dz² is 0.00, with z along the axis of Vzz; Pt2's d orbitals hold 8.91 electrons, and dxy + dx²−y² − (dxz + dyz)/2 − dz² is −0.02, with z along the axis of Vzz. These counts move charge from anions to cations, so they compare only between sites with like neighbours, and to about 0.03 electron. A positive imbalance makes Vzz more positive, but uneven p orbitals, which aren't counted, often outweigh it.", "The gradient at Pt1 and Pt2 is what is left of large parts that cancel.", "At Rh, a coarser mesh of k-points may change the gradient by up to a quarter, or by 0.04 × 10²¹ V/m² where it is small.", "We haven't compared a gradient at Pt1 and Pt2 with measurement, so the known error doesn't cover it."]}, "run_times": {"this_property": ["r²SCAN single point with electric field gradients (5 atoms, 5,400 k-points, spin-polarised): 5.6 min on 4 vCPUs (Intel Xeon).", "r²SCAN single point with electric field gradients on a coarser k-mesh as a check (5 atoms, 2,592 k-points, spin-polarised): 84 s on 4 vCPUs (Intel Xeon).", "r²SCAN single point (5 atoms, 1,323 k-points, spin-polarised): 1.7 min on 4 vCPUs (AMD EPYC).", "Together these used 35 vCPU-minutes."]}}